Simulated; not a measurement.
{"formula": "Ac2BiIrO8", "space_group": "P-1", "property": "Mössbauer parameters", "of": {"nucleus": "193Ir"}, "method": {"name": "r²SCAN", "program": "dft", "known_error": "These runs use the DFT code's usual PAW data, as the ground state did."}, "notes": ["The hyperfine field rests on the calculated magnetic order, leaves out its orbital and dipolar parts, which can be as large, and isn't given as a value. It has hardly been tested at this nucleus, and may be several times off.", "Spin–orbit coupling is left out, which can move the gradients at and beside Bi and Ir. In our tests it moved some heavy elements' by next to nothing, and Bi's in Bi₂Se₃ by over half.", "The gradients are those of the magnetic state, whose order, uneven filling of the orbitals or slight distortion can give a site a gradient or an asymmetry that the structure's symmetry forbids.", "The gradient at Ir depends on how its open d shell is filled, which spin–orbit coupling, left out here, can change. In our tests on four salts of Fe with nearly degenerate d orbitals, the splittings were mostly 1.6 to 3 times too large.", "The line was fitted to shifts from −2.26 to +0.26 mm/s, so one outside that range may be further off.", "The remaining notes are on the crystal's structure and ground state.", "The magnetic orders were compared without spin–orbit coupling, which is strong on Ir, and can change which is lowest.", "r²SCAN can choose the wrong magnetic order, or give one to a crystal that really has none."], "caution": "The crystal's structure or ground state is in some doubt; see the notes after the results.", "values": {"sites": {"Ir": {"isomer_shift_mm_per_s": 0.3, "quadrupole_splitting_mm_per_s": -1.24, "Vzz_1e21_V_per_m2": -7.53, "asymmetry": 0.63, "Vzz_axis": "at 86° to its shortest bond (to O)", "contact_hyperfine_field_T": null}}}, "structure": {"cell": {"a": 5.391, "b": 6.284, "c": 6.442, "alpha": 75.87, "beta": 75.69, "gamma": 70.29}, "sites": [["Bi", "1a", 0, 0, 0], ["Ac", "2i", 0.3831, 0.3525, 0.3096], ["Ir", "1b", 0, 0, 0.5], ["O", "2i", 0.2141, 0.0669, 0.2082], ["O", "2i", 0.2016, 0.6811, 0.5297], ["O", "2i", 0.2298, 0.06, 0.6647], ["O", "2i", 0.2557, 0.6692, 0.0175]], "relaxed_in": "r²SCAN", "starting_structure": "a calculated one from the Alexandria database"}, "ground_state": {"method": "r²SCAN", "program": "dft", "energy_above_hull_meV_per_atom": 8, "magnetic_order": "antiferromagnetic"}, "notes_on_the_results": {"notes": ["The parameters are for atoms at rest. Velocities are for the γ ray of 73 keV. The splitting has the sign of eQVzz, for the ground level's tabulated quadrupole moment Q of +751 mb (Stone, IAEA, INDC(NDS)-0833, 2021).", "At Ir the calculation gives a contact hyperfine field of size 63.5 T.", "By Löwdin's projections in the DFT code, Ir's d orbitals hold 6.73 electrons, and dxy + dx²−y² − (dxz + dyz)/2 − dz² is −0.11, with z along the axis of Vzz. These counts move charge from anions to cations, so they compare only between sites with like neighbours, and to about 0.03 electron. A positive imbalance makes Vzz more positive, but uneven p orbitals, which aren't counted, often outweigh it.", "The isomer shift is against Ir metal, from the density at the nucleus by a straight line that is fitted to the measured shifts of 7 sites. So few sites make the known error itself unsure, and five of them are complex ions, which we calculated in salts of our own choice.", "The remaining notes are on the crystal's structure and ground state.", "Without a U, the gap in r²SCAN of a compound with moments on an open d shell can be several times too narrow."]}, "run_times": {"this_property": ["r²SCAN single point with electric field gradients (24 atoms, 120 k-points, spin-polarised): 33 s on 16 vCPUs (Intel Xeon).", "r²SCAN single point (24 atoms, 120 k-points, spin-polarised): 77 s on 16 vCPUs (Intel Xeon).", "Together these used 29 vCPU-minutes."]}}